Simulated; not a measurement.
{"formula": "Cs3MnBr5", "space_group": "I4/mcm", "property": "Bader charges", "method": {"name": "r²SCAN+U+rVV10 (U = 1.7 eV on Mn), with Bader's analysis of the density", "program": "our DFT code", "known_error": "In our tests on over 100 crystals, our DFT code's and VASP's mean charges of an element differed by 0.01 e in the median, and by about 0.3 e at most, in perchlorates, where our DFT code's match a calculation with all the electrons."}, "notes": ["Sites are numbered by element in the order of the structure's list, and are given only where an element's atoms differ by 0.05 e or more.", "A Bader charge is not an oxidation state: in a salt it's usually smaller, and in an alloy it also counts how the atoms share the space.", "Our own script averages the atoms' charges, and gives any maximum of the density on a bond between two like atoms of a non-metal or metalloid to those atoms.", "The remaining notes are on the crystal's structure and ground state.", "In our tests on five chlorides and bromides, the gap in r²SCAN with a U was up to 1.5 eV too narrow.", "r²SCAN+U+rVV10 can choose the wrong magnetic order, or give one to a crystal that really has none."], "caution": "The crystal's structure or ground state is in some doubt; see the notes after the results.", "structure": {"cell": {"a": 9.447, "c": 15.492}, "sites": [["Cs", "4a", 0, 0, 0.25], ["Cs", "8h", 0.1553, 0.6553, 0], ["Mn", "4b", 0, 0.5, 0.25], ["Br", "4c", 0, 0, 0], ["Br", "16l", 0.15, 0.65, 0.3462]], "relaxed_in": "r²SCAN+U+rVV10 (U = 1.7 eV on Mn)", "starting_structure": "a calculated one from the Materials Project"}, "values": {"mean_charges_e": {"Cs": 0.84, "Mn": 1.28, "Br": -0.76}, "charges_of_unlike_sites_e": {"Br1": -0.83, "Br2": -0.75}, "mean_basin_volumes_Å3": {"Cs": 38.6, "Mn": 14.8, "Br": 43.0}}, "ground_state": {"method": "r²SCAN+U+rVV10", "program": "our DFT code", "energy_above_hull_meV_per_atom": 13, "magnetic_order": "ferromagnetic", "kind_of_order_is_decided_in_this_method": false}, "notes_on_the_results": {"notes": ["The remaining notes are on the crystal's structure and ground state.", "The magnetic order is undecided, since the lowest states are too close to rank with confidence.", "The gap depends on the order: in r²SCAN+U+rVV10 and on the same k-points, another state, with opposed spins and no net moment, has a gap that is 0.19 eV wider."]}, "run_times": {"this_property": ["Our DFT code, r²SCAN+U+rVV10 single point with Bader charges (18 atoms, 75 k-points, spin-polarised): 35 s on 16 vCPUs (AMD EPYC)."]}}